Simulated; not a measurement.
{"formula": "NaFe(SeO3)2", "space_group": "Pnma", "property": "electric field gradients and quadrupole couplings", "method": {"name": "r²SCAN+U (U = 2.5 eV on Fe)", "program": "dft", "known_error": "In our tests on 74 crystals, none a known magnet or with a U, 83 quadrupole couplings lay typically 10% from the measured ones, but small ones can be far off, and in four salts with nearly degenerate d orbitals Fe's Mössbauer splittings were mostly 1.6 to 3 times too large."}, "notes": ["The gradients are for atoms at rest. Vzz is the tensor's principal value of largest size. A coupling is the size of eQVzz/h, for the isotope's tabulated quadrupole moment Q (Stone, IAEA, INDC(NDS)-0833, 2021). A site's number counts its element's sites in the structure's order.", "The gradients are those of the magnetic state, whose order, uneven filling of the orbitals or slight distortion can give a site a gradient or an asymmetry that the structure's symmetry forbids. Where it makes a site's atoms differ, the largest is given. An NQR line leaves out the hyperfine field of that order, which would split it.", "The remaining notes are on the crystal's structure and ground state.", "In our tests on oxides, the gap in r²SCAN with a U missed measured ones by 0.5 eV on average, and was about as often too wide as too narrow.", "r²SCAN+U can choose the wrong magnetic order, or give one to a crystal that really has none."], "values": {"sites": {"Na": {"Vzz_1e21_V_per_m2": -0.29, "asymmetry": 0.74, "Vzz_axis": "along b", "isotope": "23Na", "quadrupole_coupling_size_MHz": 0.72, "highest_NQR_line_MHz": 0.391}, "Fe": {"Vzz_1e21_V_per_m2": -2.03, "asymmetry": 0.17}, "Se1": {"Vzz_1e21_V_per_m2": -33.7, "asymmetry": 0.0}, "Se2": {"Vzz_1e21_V_per_m2": -35.3, "asymmetry": 0.05}, "O1": {"Vzz_1e21_V_per_m2": 13.5, "asymmetry": 0.2, "isotope": "17O", "quadrupole_coupling_size_MHz": 8.39, "highest_NQR_line_MHz": 2.5}, "O2": {"Vzz_1e21_V_per_m2": 13.6, "asymmetry": 0.3, "isotope": "17O", "quadrupole_coupling_size_MHz": 8.44, "highest_NQR_line_MHz": 2.49}, "O3": {"Vzz_1e21_V_per_m2": 14.1, "asymmetry": 0.17, "isotope": "17O", "quadrupole_coupling_size_MHz": 8.7, "highest_NQR_line_MHz": 2.6}, "O4": {"Vzz_1e21_V_per_m2": 14.1, "asymmetry": 0.15, "isotope": "17O", "quadrupole_coupling_size_MHz": 8.74, "highest_NQR_line_MHz": 2.61}}}, "structure": {"cell": {"a": 12.56, "b": 5.383, "c": 7.939}, "sites": [["Na", "4c", 0.1104, 0.25, 0.0129], ["Fe", "4c", 0.3994, 0.25, 0.201], ["Se", "4c", 0.2075, 0.25, 0.4927], ["Se", "4c", 0.4315, 0.25, 0.7883], ["O", "4c", 0.3386, 0.25, 0.4374], ["O", "4c", 0.4795, 0.25, 0.9878], ["O", "8d", -0.0005, 0.0086, 0.8002], ["O", "8d", 0.2111, 0.0022, 0.6268]], "relaxed_in": "r²SCAN+U (U = 2.5 eV on Fe)", "starting_structure": "a calculated one from the Materials Project"}, "ground_state": {"method": "r²SCAN+U", "program": "dft", "energy_above_hull_meV_per_atom": 0, "magnetic_order": "antiferromagnetic"}, "run_times": {"this_property": ["r²SCAN+U single point with electric field gradients (40 atoms, 105 k-points, spin-polarised): 93 s on 16 vCPUs (AMD EPYC)."]}}